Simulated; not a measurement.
{"formula": "ScMgAg", "space_group": "Pnma", "property": "Bader charges", "method": {"name": "r²SCAN, with Bader's analysis of the density", "program": "our DFT code", "known_error": "In our tests on over 100 crystals, our DFT code's and VASP's mean charges of an element differed by 0.01 e in the median, and by about 0.3 e at most, in perchlorates, where our DFT code's match a calculation with all the electrons."}, "notes": ["A Bader charge is not an oxidation state: in a salt it's usually smaller, and in an alloy it also counts how the atoms share the space.", "Our own script averages the atoms' charges, and gives any maximum of the density on a bond between two like atoms of a non-metal or metalloid to those atoms.", "Electrons between the atoms, as in an electride, count as an atom's unless the density has a maximum there."], "structure": {"cell": {"a": 6.526, "b": 4.552, "c": 8.367}, "sites": [["Sc", "4c", 0.0389, 0.25, 0.1851], ["Mg", "4c", 0.1512, 0.25, 0.555], ["Ag", "4c", 0.2375, 0.25, 0.875]], "relaxed_in": "r²SCAN", "starting_structure": "a calculated one from the Alexandria database"}, "values": {"mean_charges_e": {"Sc": 1.43, "Mg": 1.39, "Ag": -2.83}, "mean_basin_volumes_Å3": {"Sc": 14.0, "Mg": 7.7, "Ag": 40.5}}, "ground_state": {"method": "r²SCAN", "program": "our DFT code", "energy_above_hull_meV_per_atom": 24, "magnetic_order": "none"}, "notes_on_the_results": {"notes": ["The remaining notes are on the crystal's structure and ground state.", "Another structure of this formula, one built by analogy with a form of YMgAg, in space group P-62m, lies 17 meV per atom below the crystal."]}, "run_times": {"this_property": ["Our DFT code, r²SCAN single point with Bader charges (12 atoms, 360 k-points): 17 s on 16 vCPUs (Intel Xeon)."]}}